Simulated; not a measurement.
{"formula": "Mn3CoB4", "space_group": "Pm", "property": "surface energy and work function", "of": {"face": "(0 0 1)", "terminations": ["Co, with B at 0.73 Å beneath it as cut", "Mn, with B at 0.74 Å beneath it as cut"]}, "method": {"name": "r²SCAN on a slab", "program": "dft", "known_error": "In our r²SCAN tests on four faces of Fe and Ni, work functions were 0.25 to 1.0 eV too low, and Fe's mean surface energy matched measurement; other magnets' are untested."}, "notes": ["The slab was started in the crystal's magnetic order, and no other was tried at the face.", "The surface stress is rough: in our test on one face of a metal, it went from 0.8 to 1.9 N/m with the mesh and the thickness.", "The moments are sizes, for each element's outermost atoms, however deep those lie. Each is within a sphere whose radius is about 0.4 of its atom's shortest bond, so a change in that bond at the face changes the value by that alone.", "The cut breaks 41.4 Mn–Co (2.63 to 2.91 Å), 24.9 Co–B (2.13 to 2.14 Å), 24.9 Mn–B (2.14 to 2.16 Å) and 8.3 Mn–Mn (2.89 Å) bonds per nm², for the two new faces together.", "The slab's two sides differ, so its energy and stress are their means, and any pair of numbers is in the order of the terminations.", "The slab is bare and stoichiometric. A learned potential (PET-OMat) chose its cut and starting positions, from which r²SCAN relaxed it, with its middle held. A reconstruction may have been missed, and no other thickness was tried.", "The remaining notes are on the crystal's structure and ground state.", "r²SCAN puts the magnetic metals Cr, Fe and Co too low in energy beside many of their compounds, so one that has been made can seem unstable, most of all where that element is among its competing phases.", "r²SCAN can give a metal moments that are too large, or that the real one lacks, and can choose the wrong order."], "values": {"mean_surface_energy_J_per_m2": 2.75, "work_function_eV": [4.23, 3.39], "mean_tensile_surface_stress_averaged_over_directions_N_per_m": 0.4, "outer_atoms_move_out_from_slab_middle_A": [{"Co": -0.26}, {"Mn": -0.04}], "moment_within_spheres_of_topmost_atoms_μB": [{"Co": 1.33, "Mn": 2.14}, {"Co": 0.75, "Mn": 3.13}], "their_moment_within_spheres_in_the_crystal_μB": [{"Co": 0.57, "Mn": 2.28}, {"Co": 0.57, "Mn": 1.97}]}, "structure": {"cell": {"a": 4.052, "b": 2.979, "c": 5.414, "beta": 90.5}, "sites": [["Mn", "1a", 0, 0, 0], ["Mn", "1a", 0.2516, 0, 0.5003], ["Mn", "1b", 0.4935, 0.5, 0.8519], ["Co", "1b", 0.754, 0.5, 0.352], ["B", "1a", 0.4966, 0, 0.1486], ["B", "1a", 0.7571, 0, 0.6363], ["B", "1b", 0.2605, 0.5, 0.217], ["B", "1b", 0.9886, 0.5, 0.7064]], "relaxed_in": "r²SCAN", "starting_structure": "a calculated one from the Open Quantum Materials Database", "slab": {"atoms": 16, "thickness_A": 10.8, "surface_cell": {"a": 2.98, "b": 4.05, "gamma": 90.0}}}, "ground_state": {"method": "r²SCAN", "program": "dft", "energy_above_hull_meV_per_atom": 38, "magnetic_order": "ferromagnetic"}, "run_times": {"this_property": ["The learned potential PET-OMat, first guess at the structure, which DFT may not use (8 atoms): 9 s on 4 vCPUs (AMD EPYC).", "The learned potential PET-OMat, screening and relaxations of candidate slabs, 3 runs (at most 96 atoms): from 39 s (1 face) to 2.1 min (15 faces) on 16 vCPUs, summing to 3.4 min.", "r²SCAN relaxation in a fixed cell (48 atoms, 45 k-points, spin-polarised, cell with vacuum, 5 steps): 4.9 min on 16 vCPUs (AMD EPYC).", "r²SCAN single point, 2 runs (spin-polarised): 6 s (8 atoms, 3,234 k-points) and 10 s (48 atoms, 98 k-points, cell with vacuum) on one H100 GPU.", "r²SCAN relaxation in a fixed cell, 3 runs (spin-polarised, cell with vacuum): from 33 s (24 atoms, 91 k-points, 5 steps) to 2.9 min (48 atoms, 52 k-points, 8 steps) on 16 vCPUs, summing to 4.0 min.", "r²SCAN single point, 6 runs (spin-polarised): from 22 s (8 atoms, 3,192 k-points) to 94 s (24 atoms, 190 k-points, cell with vacuum) on 16 vCPUs, summing to 5.5 min.", "Together these used 4.8 vCPU-hours and 16 s of an H100.", "These runs were for 4 cuts of its faces together."]}}